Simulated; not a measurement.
{"formula": "Sb2PoSe2", "space_group": "R3m", "property": "Bader charges", "method": {"name": "r²SCAN+rVV10, with Bader's analysis of the density", "program": "our DFT code", "known_error": "In our tests on over 100 crystals, our DFT code's and VASP's mean charges of an element differed by 0.01 e in the median, and by about 0.3 e at most, in perchlorates, where our DFT code's match a calculation with all the electrons."}, "notes": ["Sites are numbered by element in the order of the structure's list, and are given only where an element's atoms differ by 0.05 e or more.", "A Bader charge is not an oxidation state: in a salt it's usually smaller, and in an alloy it also counts how the atoms share the space.", "Our own script averages the atoms' charges, and gives any maximum of the density on a bond between two like atoms of a non-metal or metalloid to those atoms.", "The values leave out spin–orbit coupling.", "The remaining notes are on the crystal's structure and ground state.", "Rough estimates, from structures that learned potentials relaxed, put some other structures of this formula higher, and DFT didn't calculate them.", "Nearly all the compounds of Po from which the hull is built are copies of like elements' compounds, so a missing competing phase is likelier than usual.", "Without spin–orbit coupling, the gap in r²SCAN+rVV10 of a compound of Pb, Bi or Po can be far wider than the real one, as it is in PbTe and Bi₂Te₃.", "With spin–orbit coupling a gap in r²SCAN+rVV10 is usually too narrow, so it needn't be nearer the real one than the gap without."], "values": {"mean_charges_e": {"Sb": 0.77, "Po": -0.1, "Se": -0.72}, "charges_of_unlike_sites_e": {"Sb1": 0.55, "Sb2": 0.99, "Se1": -0.74, "Se2": -0.69}, "mean_basin_volumes_Å3": {"Sb": 24.4, "Po": 37.9, "Se": 30.1}}, "structure": {"cell": {"a": 4.158, "c": 29.439}, "sites": [["Sb", "3a", 0, 0, 0], ["Sb", "3a", 0, 0, 0.2099], ["Po", "3a", 0, 0, 0.396], ["Se", "3a", 0, 0, 0.6028], ["Se", "3a", 0, 0, 0.8256]], "relaxed_in": "r²SCAN+rVV10", "starting_structure": "a guess, made by putting other elements into another crystal's structure, with its cell estimated from like compounds, by learned potentials and a fit to DFT's volumes"}, "ground_state": {"method": "r²SCAN+rVV10", "program": "our DFT code", "energy_above_hull_meV_per_atom": 6, "magnetic_order": "none"}, "run_times": {"this_property": ["Our DFT code, r²SCAN+rVV10 single point with Bader charges (5 atoms, 338 k-points): 25 s on 4 vCPUs (Intel Xeon)."]}}